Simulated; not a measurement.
{"formula": "LaScPd", "space_group": "P4/nmm", "property": "plasma frequency and Fermi velocity", "method": {"name": "r²SCAN", "program": "The DFT code and BoltzTraP2 26.3.1", "known_error": "In our tests on 28 metals, its plasma frequencies missed the measured ones by 13% in the median and were mostly too high, most of all in the magnets Fe and FeSn, at 1.7 and 2.6 times the measured."}, "notes": ["BoltzTraP2 interpolated the bands from 144 irreducible k-points. The sums over the Fermi surface are at 300 K, without spin–orbit coupling. The plasma frequency is Drude's, unscreened. All electrons are taken to have one mean free path λ, which isn't calculated. Correlations that make electrons heavier are left out."], "structure": {"origin_choice": 2, "cell": {"a": 4.717, "c": 6.801}, "sites": [["La", "2c", 0.25, 0.25, 0.383], ["Sc", "2a", 0.75, 0.25, 0], ["Pd", "2c", 0.25, 0.25, 0.7969]], "relaxed_in": "r²SCAN", "starting_structure": "a calculated one from the Alexandria database"}, "values": {"plasma_frequency_eV": 4.03, "rms_fermi_velocity_1e5_m_per_s": 3.87, "resistivity_times_mean_free_path_1e-16_ohm_m2": 12.1, "lowest_plasma_frequency_eV": 3.49, "highest_plasma_frequency_eV": 4.93, "resistivity_times_mean_free_path_along_best_axis_1e-16_ohm_m2": 8.39, "resistivity_times_mean_free_path_along_worst_axis_1e-16_ohm_m2": 15.5}, "ground_state": {"method": "r²SCAN", "program": "dft", "energy_above_hull_meV_per_atom": 6, "magnetic_order": "none"}, "notes_on_the_results": {"notes": ["The plasma frequency is 3.49 eV in the ab plane and 4.93 along c, with a root mean square of 4.03. On their own k-mesh, these sums have 1.05 states per eV and atom at the Fermi level.", "The resistivity times λ is 15.5 × 10⁻¹⁶ Ω m² in the ab plane and 8.39 along c, with a harmonic mean of 12.1."]}, "run_times": {"this_property": ["r²SCAN single point with band energies, 2 runs (6 atoms, 294 k-points): 17 s (bands at 60 k-points) and 19 s (bands at 144 k-points) on 4 vCPUs (AMD EPYC).", "r²SCAN single point with band energies (6 atoms, 294 k-points, bands at 320 k-points): 11 s on 16 vCPUs (AMD EPYC).", "BoltzTraP2, band interpolation and Boltzmann transport, 2 runs (6 atoms, 6 bands): 3 s (60 irreducible k-points) and 3 s (144 irreducible k-points) on 4 vCPUs (Intel Xeon).", "Together these used 5.7 vCPU-minutes."]}}